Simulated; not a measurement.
{"formula": "EuHfO3Cl", "space_group": "C2/m", "property": "Bader charges", "method": {"name": "r²SCAN, with Bader's analysis of the density", "program": "our DFT code", "known_error": "In our tests on over 100 crystals, our DFT code's and VASP's mean charges of an element differed by 0.01 e in the median, and by about 0.3 e at most, in perchlorates, where our DFT code's match a calculation with all the electrons."}, "notes": ["Sites are numbered by element in the order of the structure's list, and are given only where an element's atoms differ by 0.05 e or more.", "A Bader charge is not an oxidation state: in a salt it's usually smaller, and in an alloy it also counts how the atoms share the space.", "Our own script averages the atoms' charges, and gives any maximum of the density on a bond between two like atoms of a non-metal or metalloid to those atoms.", "The values leave out spin–orbit coupling.", "The remaining notes are on the crystal's structure and ground state.", "r²SCAN puts Eu's filled 4f levels too high, which narrows the gap of a compound of divalent Eu or closes it, and its volume can be 5% too small. It also binds trivalent Eu too weakly, by about 0.6 eV for each Eu atom beyond its usual error, in our test against measurement.", "Beside the open 4f shell of trivalent Ce, Eu or Yb, the gap in r²SCAN usually opens at the 4f levels, and was 4 to 8 times too narrow in our tests on five oxides.", "r²SCAN can choose the wrong magnetic order, or give one to a crystal that really has none."], "caution": "The crystal's structure or ground state is in some doubt; see the notes after the results.", "structure": {"cell": {"a": 10.429, "b": 4.001, "c": 10.18, "beta": 108.22}, "sites": [["Eu", "4i", 0.2233, 0, 0.1965], ["Hf", "4i", 0.3833, 0, 0.5729], ["O", "4i", 0.1718, 0, 0.4313], ["O", "4i", 0.3483, 0, 0.7574], ["O", "4i", 0.4161, 0, 0.3749], ["Cl", "4i", 0.1134, 0, 0.8997]], "relaxed_in": "r²SCAN", "starting_structure": "a calculated one, made by putting other elements into a structure from the Materials Project or the Crystallography Open Database and relaxing it with the learned potential PET-OMat"}, "values": {"mean_charges_e": {"Eu": 2.1, "Hf": 2.7, "O": -1.34, "Cl": -0.76}, "charges_of_unlike_sites_e": {"O1": -1.38, "O2": -1.31, "O3": -1.35}, "mean_basin_volumes_Å3": {"Eu": 16.1, "Hf": 10.3, "O": 14.9, "Cl": 29.6}}, "ground_state": {"method": "r²SCAN", "program": "our DFT code", "energy_above_hull_meV_per_atom": 30, "magnetic_order": "ferromagnetic", "kind_of_order_is_decided_in_this_method": false}, "notes_on_the_results": {"notes": ["The remaining notes are on the crystal's structure and ground state.", "Its Eu has a moment of about 6 μB, which marks it as trivalent, or nearly so. The real trivalent ion has no moment in its ground state, since its orbital moment, which is left out here, cancels its spin. r²SCAN also puts its one empty majority-spin 4f level at or just above the Fermi level, which closes any real gap or makes it far too narrow.", "The magnetic order is undecided, since the lowest states are too close to rank with confidence.", "The gap depends on the order: in r²SCAN and on the same k-points, another state, with opposed spins and no net moment, has a gap that is 0.08 eV wider."]}, "run_times": {"this_property": ["Our DFT code, r²SCAN single point with Bader charges (12 atoms, 200 k-points, spin-polarised): 63 s on 16 vCPUs (Intel Xeon)."]}}